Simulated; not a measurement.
{"material": "Sr(001) on Ti-ended TiB₂(0001) (aluminium diboride structure)", "family": "metal films on borides", "design": {"metal": "Sr(001)", "substrate": "TiB2(0001):Ti"}, "interface": "Sr(001) on Ti-ended TiB₂(0001) (aluminium diboride structure)", "metal_structure": "fcc", "model": "A clean film on a clean face, at 0 K. It is strained to a common cell with at least six of its atoms to a layer, and never to a smaller one or a multiple of that, even where the two lattices match, so it usually meets the face at many different sites. The work of adhesion is the work to part them, or twice the metal's surface energy if that is less. The contact angle follows from it by the Young–Dupré equation.", "method": "r²SCAN+rVV10 with PAW at 450 eV, in the DFT code. The learned potential PET-MAD searched for the face's reconstruction and the film's placing, and DFT relaxed the lowest that it found, with the ceramic's lower half held and the film's outer layers rigid. There is no dipole correction. Each material's crystal and surface energy, and an insulator's band edges, were calculated once beforehand, and aren't among this design's timed runs.", "check_against_measurements": {"summary": "The work of adhesion was compared with published wetting, mostly read at second hand (Samsonov 1973, Passerone 2006 and 2007, and others). Nearly all is of liquid drops, whose works were divided by 0.78, the median ratio of the liquids' measured tensions to the calculated surface energies. On 18 pairs, changes were 1.21 J/m² off, against 1.36 for predicting none. All 18 were calculated to wet fully, though 13 were measured at over 90°, perhaps on oxidised faces. Each value is then twice the metal's surface energy, whatever the substrate. With one disputed pair, Cu on TiB₂, the method is no better than predicting no change. The height is unchecked. Those pairs are all on TiB₂, ZrB₂ and HfB₂, so the other borides are unchecked, as are films of Sb, Bi and compounds.", "properties": {"work of adhesion": {"bar": "missed, with an error in a change of 1.21 J/m² where at most 0.45 was allowed, and 55% of signs right where 80% were needed", "least_change_taken_as_resolved": "1.3 J/m²"}}}, "work_of_adhesion_J_per_m2": 0.84, "work_to_part_J_per_m2": 1.77, "work_to_part_before_sides_relax_J_per_m2": 1.82, "work_to_part_by_PET_MAD_J_per_m2": 1.8, "contact_angle_degrees": 0, "metal_surface_energy_J_per_m2": 0.42, "ceramic_surface_energy_mean_of_both_faces_J_per_m2": 4.68, "first_layer_above_highest_ceramic_atom_angstrom": 2.95, "first_layer_to_nearest_ceramic_atom": {"Sr–Ti": {"least_angstrom": 3.07, "mean_angstrom": 3.26}, "Sr–B": {"least_angstrom": 4.57, "mean_angstrom": 4.63}}, "area_angstrom2": 110.8, "film_principal_strains": [0.0445, -0.0392], "angle_as_laid_between_film_shortest_in_plane_bond_and_face_shortest_repeat_degrees": 12.2, "k_mesh": [4, 2, 1], "structure_relaxed_by_PET_MAD": {"cell_angstrom": [[-3.023, 5.235, 0.0], [-16.624, -7.853, 0.0], [0.0, 0.0, 31.352]], "elements": ["Ti", "Ti", "Ti", "Ti", "Ti", "Ti", "Ti", "Ti", "Ti", "Ti", "Ti", "Ti", "Ti", "Ti", "B", "B", "B", "B", "B", "B", "B", "B", "B", "B", "B", "B", "B", "B", "B", "B", "B", "B", "B", "B", "B", "B", "B", "B", "B", "B", "B", "B", "Ti", "Ti", "Ti", "Ti", "Ti", "Ti", "Ti", "Ti", "Ti", "Ti", "Ti", "Ti", "Ti", "Ti", "B", "B", "B", "B", "B", "B", "B", "B", "B", "B", "B", "B", "B", "B", "B", "B", "B", "B", "B", "B", "B", "B", "B", "B", "B", "B", "B", "B", "Ti", "Ti", "Ti", "Ti", "Ti", "Ti", "Ti", "Ti", "Ti", "Ti", "Ti", "Ti", "Ti", "Ti", "B", "B", "B", "B", "B", "B", "B", "B", "B", "B", "B", "B", "B", "B", "B", "B", "B", "B", "B", "B", "B", "B", "B", "B", "B", "B", "B", "B", "Sr", "Sr", "Sr", "Sr", "Sr", "Sr", "Sr", "Sr", "Sr", "Sr", "Sr", "Sr", "Sr", "Sr", "Sr", "Sr", "Sr", "Sr", "Sr", "Sr", "Sr", "Sr", "Sr", "Sr"], "positions_angstrom": [[-16.608, -2.593, 13.428], [-15.1, -5.225, 13.455], [-13.592, -2.611, 13.467], [-12.09, 0.009, 13.441], [-12.076, -5.229, 13.373], [-10.575, -2.628, 13.44], [-9.073, -0.004, 13.471], [-7.561, 2.609, 13.462], [-7.57, -2.625, 13.383], [-6.057, -0.022, 13.437], [-4.532, 2.631, 13.455], [-3.037, 0.002, 13.454], [-1.499, 2.61, 13.461], [-2.998, 5.238, 13.442], [-16.62, -4.359, 11.876], [-15.109, -6.975, 11.866], [-13.602, -4.354, 11.858], [-12.089, -1.743, 11.87], [-15.107, -1.744, 11.853], [-10.574, -4.359, 11.844], [-9.073, -1.741, 11.856], [-7.559, 0.871, 11.873], [-10.578, 0.867, 11.856], [-6.043, -1.747, 11.858], [-4.537, 0.875, 11.879], [-6.047, 3.491, 11.878], [-1.51, 0.874, 11.882], [-3.019, 3.492, 11.877], [-15.108, -3.485, 11.87], [-13.602, -6.103, 11.851], [-12.09, -3.482, 11.854], [-10.579, -0.872, 11.871], [-13.595, -0.874, 11.854], [-9.071, -3.491, 11.845], [-7.561, -0.87, 11.859], [-6.046, 1.745, 11.88], [-9.065, 1.74, 11.864], [-4.536, -0.874, 11.872], [-3.022, 1.747, 11.879], [-4.533, 4.366, 11.882], [-16.62, -6.104, 11.875], [-18.129, -3.49, 11.874], [-16.624, -2.617, 10.267], [-15.114, -5.232, 10.266], [-13.6, -2.616, 10.262], [-12.088, -0.0, 10.261], [-12.09, -5.233, 10.265], [-10.579, -2.614, 10.261], [-9.067, 0.002, 10.265], [-7.553, 2.618, 10.269], [-7.555, -2.617, 10.267], [-6.044, 0.003, 10.27], [-4.533, 2.62, 10.274], [-3.022, 0.002, 10.274], [-1.51, 2.618, 10.272], [0.0, 0.001, 10.274], [-16.624, -4.363, 8.652], [-15.113, -6.98, 8.652], [-13.601, -4.363, 8.652], [-12.09, -1.745, 8.652], [-15.113, -1.745, 8.652], [-10.579, -4.363, 8.652], [-9.068, -1.745, 8.652], [-7.556, 0.872, 8.652], [-10.579, 0.872, 8.652], [-6.045, -1.745, 8.652], [-4.534, 0.872, 8.652], [-6.045, 3.49, 8.652], [-1.511, 0.872, 8.652], [-3.022, 3.49, 8.652], [-15.113, -3.49, 8.652], [-13.601, -6.108, 8.652], [-12.09, -3.49, 8.652], [-10.579, -0.872, 8.652], [-13.601, -0.872, 8.652], [-9.068, -3.49, 8.652], [-7.556, -0.872, 8.652], [-6.045, 1.745, 8.652], [-9.068, 1.745, 8.652], [-4.534, -0.872, 8.652], [-3.022, 1.745, 8.652], [-4.534, 4.363, 8.652], [-16.624, -6.108, 8.652], [-18.135, -3.49, 8.652], [-16.624, -2.618, 6.996], [-15.113, -5.235, 6.996], [-13.601, -2.618, 6.996], [-12.09, -0.0, 6.996], [-12.09, -5.235, 6.996], [-10.579, -2.618, 6.996], [-9.068, -0.0, 6.996], [-7.556, 2.618, 6.996], [-7.556, -2.618, 6.996], [-6.045, -0.0, 6.996], [-4.534, 2.618, 6.996], [-3.022, -0.0, 6.996], [-1.511, 2.618, 6.996], [0.0, 0.0, 6.996], [-16.624, -4.363, 5.5], [-15.113, -6.98, 5.5], [-13.601, -4.363, 5.5], [-12.09, -1.745, 5.5], [-15.113, -1.745, 5.5], [-10.579, -4.363, 5.5], [-9.068, -1.745, 5.5], [-7.556, 0.872, 5.5], [-10.579, 0.872, 5.5], [-6.045, -1.745, 5.5], [-4.534, 0.872, 5.5], [-6.045, 3.49, 5.5], [-1.511, 0.872, 5.5], [-3.022, 3.49, 5.5], [-15.113, -3.49, 5.5], [-13.601, -6.108, 5.5], [-12.09, -3.49, 5.5], [-10.579, -0.873, 5.5], [-13.601, -0.873, 5.5], [-9.068, -3.49, 5.5], [-7.556, -0.873, 5.5], [-6.045, 1.745, 5.5], [-9.068, 1.745, 5.5], [-4.534, -0.873, 5.5], [-3.022, 1.745, 5.5], [-4.534, 4.363, 5.5], [-16.624, -6.108, 5.5], [-18.135, -3.49, 5.5], [-16.797, -3.918, 16.489], [-15.541, 0.027, 16.478], [-22.303, -6.478, 16.488], [-21.088, -2.573, 16.505], [-27.846, -9.108, 16.522], [-26.545, -5.174, 16.48], [-18.284, -1.261, 19.729], [-14.008, -2.565, 19.731], [-23.824, -3.875, 19.742], [-19.548, -5.185, 19.741], [-29.36, -6.491, 19.739], [-25.075, -7.8, 19.74], [-16.767, -3.872, 22.819], [-15.508, 0.055, 22.819], [-22.308, -6.489, 22.819], [-21.049, -2.563, 22.819], [-27.85, -9.107, 22.819], [-26.59, -5.18, 22.819], [-18.278, -1.254, 25.852], [-13.996, -2.563, 25.852], [-23.82, -3.872, 25.852], [-19.538, -5.18, 25.852], [-29.361, -6.489, 25.852], [-25.079, -7.798, 25.852]]}, "structure_relaxed_by_DFT": {"cell_angstrom": [[-3.023, 5.235, 0.0], [-16.624, -7.853, 0.0], [0.0, 0.0, 31.352]], "elements": ["Ti", "Ti", "Ti", "Ti", "Ti", "Ti", "Ti", "Ti", "Ti", "Ti", "Ti", "Ti", "Ti", "Ti", "B", "B", "B", "B", "B", "B", "B", "B", "B", "B", "B", "B", "B", "B", "B", "B", "B", "B", "B", "B", "B", "B", "B", "B", "B", "B", "B", "B", "Ti", "Ti", "Ti", "Ti", "Ti", "Ti", "Ti", "Ti", "Ti", "Ti", "Ti", "Ti", "Ti", "Ti", "B", "B", "B", "B", "B", "B", "B", "B", "B", "B", "B", "B", "B", "B", "B", "B", "B", "B", "B", "B", "B", "B", "B", "B", "B", "B", "B", "B", "Ti", "Ti", "Ti", "Ti", "Ti", "Ti", "Ti", "Ti", "Ti", "Ti", "Ti", "Ti", "Ti", "Ti", "B", "B", "B", "B", "B", "B", "B", "B", "B", "B", "B", "B", "B", "B", "B", "B", "B", "B", "B", "B", "B", "B", "B", "B", "B", "B", "B", "B", "Sr", "Sr", "Sr", "Sr", "Sr", "Sr", "Sr", "Sr", "Sr", "Sr", "Sr", "Sr", "Sr", "Sr", "Sr", "Sr", "Sr", "Sr", "Sr", "Sr", "Sr", "Sr", "Sr", "Sr"], "positions_angstrom": [[-16.61, -2.598, 13.41], [-15.11, -5.234, 13.451], [-13.598, -2.619, 13.471], [-12.09, 0.008, 13.422], [-12.082, -5.232, 13.363], [-10.585, -2.631, 13.42], [-9.072, 0.001, 13.468], [-7.558, 2.616, 13.452], [-7.569, -2.626, 13.374], [-6.058, -0.019, 13.417], [-4.528, 2.629, 13.434], [-3.036, -0.005, 13.433], [-1.514, 2.607, 13.441], [-3.009, 5.24, 13.424], [-16.622, -4.363, 11.892], [-15.113, -6.978, 11.891], [-13.605, -4.358, 11.885], [-12.09, -1.745, 11.888], [-15.109, -1.749, 11.88], [-10.578, -4.363, 11.872], [-9.072, -1.741, 11.883], [-7.559, 0.873, 11.896], [-10.577, 0.867, 11.88], [-6.044, -1.748, 11.881], [-4.536, 0.873, 11.893], [-6.046, 3.488, 11.896], [-1.511, 0.872, 11.892], [-3.022, 3.49, 11.896], [-15.11, -3.491, 11.894], [-13.604, -6.105, 11.877], [-12.094, -3.485, 11.878], [-10.58, -0.873, 11.887], [-13.598, -0.878, 11.88], [-9.07, -3.491, 11.874], [-7.561, -0.87, 11.884], [-6.047, 1.745, 11.893], [-9.066, 1.741, 11.887], [-4.534, -0.875, 11.894], [-3.023, 1.744, 11.897], [-4.535, 4.363, 11.891], [-16.624, -6.105, 11.894], [-18.134, -3.491, 11.892], [-16.624, -2.62, 10.273], [-15.115, -5.234, 10.272], [-13.602, -2.618, 10.27], [-12.089, -0.002, 10.269], [-12.091, -5.235, 10.268], [-10.58, -2.615, 10.269], [-9.067, 0.001, 10.27], [-7.554, 2.617, 10.273], [-7.556, -2.618, 10.269], [-6.045, 0.001, 10.274], [-4.533, 2.618, 10.276], [-3.024, -0.0, 10.275], [-1.512, 2.617, 10.275], [0.0, 0.0, 10.275], [-16.624, -4.363, 8.652], [-15.113, -6.98, 8.652], [-13.601, -4.363, 8.652], [-12.09, -1.745, 8.652], [-15.113, -1.745, 8.652], [-10.579, -4.363, 8.652], [-9.068, -1.745, 8.652], [-7.556, 0.872, 8.652], [-10.579, 0.872, 8.652], [-6.045, -1.745, 8.652], [-4.534, 0.872, 8.652], [-6.045, 3.49, 8.652], [-1.511, 0.872, 8.652], [-3.022, 3.49, 8.652], [-15.113, -3.49, 8.652], [-13.601, -6.108, 8.652], [-12.09, -3.49, 8.652], [-10.579, -0.872, 8.652], [-13.601, -0.872, 8.652], [-9.068, -3.49, 8.652], [-7.556, -0.872, 8.652], [-6.045, 1.745, 8.652], [-9.068, 1.745, 8.652], [-4.534, -0.872, 8.652], [-3.022, 1.745, 8.652], [-4.534, 4.363, 8.652], [-16.624, -6.108, 8.652], [-18.135, -3.49, 8.652], [-16.624, -2.618, 6.996], [-15.113, -5.235, 6.996], [-13.601, -2.618, 6.996], [-12.09, 0.0, 6.996], [-12.09, -5.235, 6.996], [-10.579, -2.618, 6.996], [-9.068, 0.0, 6.996], [-7.556, 2.618, 6.996], [-7.556, -2.618, 6.996], [-6.045, 0.0, 6.996], [-4.534, 2.618, 6.996], [-3.022, 0.0, 6.996], [-1.511, 2.618, 6.996], [0.0, 0.0, 6.996], [-16.624, -4.363, 5.5], [-15.113, -6.98, 5.5], [-13.601, -4.363, 5.5], [-12.09, -1.745, 5.5], [-15.113, -1.745, 5.5], [-10.579, -4.363, 5.5], [-9.068, -1.745, 5.5], [-7.556, 0.872, 5.5], [-10.579, 0.872, 5.5], [-6.045, -1.745, 5.5], [-4.534, 0.872, 5.5], [-6.045, 3.49, 5.5], [-1.511, 0.872, 5.5], [-3.022, 3.49, 5.5], [-15.113, -3.49, 5.5], [-13.601, -6.108, 5.5], [-12.09, -3.49, 5.5], [-10.579, -0.873, 5.5], [-13.601, -0.873, 5.5], [-9.068, -3.49, 5.5], [-7.556, -0.873, 5.5], [-6.045, 1.745, 5.5], [-9.068, 1.745, 5.5], [-4.534, -0.873, 5.5], [-3.022, 1.745, 5.5], [-4.534, 4.363, 5.5], [-16.624, -6.108, 5.5], [-18.135, -3.49, 5.5], [-16.843, -3.92, 16.43], [-15.563, 0.024, 16.402], [-22.272, -6.486, 16.437], [-21.088, -2.581, 16.448], [-27.843, -9.112, 16.419], [-26.54, -5.182, 16.42], [-18.29, -1.259, 19.678], [-14.01, -2.57, 19.68], [-23.822, -3.88, 19.687], [-19.548, -5.187, 19.694], [-29.362, -6.495, 19.668], [-25.07, -7.802, 19.684], [-16.769, -3.873, 22.758], [-15.509, 0.053, 22.758], [-22.31, -6.491, 22.758], [-21.051, -2.564, 22.758], [-27.851, -9.108, 22.758], [-26.592, -5.182, 22.758], [-18.28, -1.255, 25.791], [-13.998, -2.564, 25.791], [-23.821, -3.873, 25.791], [-19.539, -5.182, 25.791], [-29.363, -6.491, 25.791], [-25.081, -7.799, 25.791]]}, "work_of_adhesion_is_capped": "The calculated work to part is larger than the metal's own work of cohesion, so the work of adhesion is the latter. The work to part is the interface's, and a margin of under about 0.1 J/m² doesn't settle which would break first.", "run_times": ["search of a film's placings with PET-MAD (150 atoms): 83 s on 16 vCPUs (Intel Xeon).", "r²SCAN+rVV10 relaxation of a slab, 5 runs (24 to 150 atoms): 18 to 261 s each on 16 vCPUs (AMD EPYC)."]}